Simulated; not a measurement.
{"formula": "CsNb(PO4)2", "space_group": "C2/m", "property": "dielectric response", "method": {"name": "r²SCAN perturbation theory, at 0 K", "program": "dft", "known_error": "In our tests against measurements, in r²SCAN, electronic permittivities under 5, in transition metals' compounds, were typically 10% off (4 crystals), and static ones under 20 were 4% off (85, mostly measured at room temperature)."}, "notes": ["The indices and the reflectance, at normal incidence, hold well below the gap and above the vibrations, and the polarisability is by Clausius and Mossotti's relation. A single permittivity is a mean over directions, and the single index and the reflectance follow from the mean electronic permittivity. The principal indices are listed lowest first, and the birefringence is their spread.", "Tensors have x along a and y in the plane of a and b, and a Born tensor is that of the atom at its site's listed position, with a row for each direction of the field. An element's sites are numbered in the structure's order.", "The listed frequencies are harmonic, at Γ and transverse, with each degenerate set given once. Stability away from Γ wasn't calculated.", "The remaining notes are on the crystal's structure and ground state.", "In a wide-gap oxide of Ti, V, Nb, Ta, Mo or W, the gap in r²SCAN is typically 0 to 15% below the measured edge of absorption, by our tests."], "structure": {"cell": {"a": 8.737, "b": 5.26, "c": 8.863, "beta": 93.48}, "sites": [["Cs", "2a", 0, 0, 0], ["Nb", "2c", 0, 0, 0.5], ["P", "4i", 0.3569, 0, 0.6924], ["O", "4i", 0.2114, 0, 0.5811], ["O", "4i", 0.322, 0, 0.8535], ["O", "8j", 0.0482, 0.264, 0.3517]], "relaxed_in": "r²SCAN", "starting_structure": "a measured one from the Crystallography Open Database"}, "values": {"static_permittivity": 9.88, "electronic_permittivity": 2.98, "ionic_permittivity": 6.91, "refractive_index": 1.73, "principal_refractive_indices": [1.64, 1.764, 1.77], "birefringence": 0.13, "reflectance_below_the_gap": 0.071, "electronic_polarisability_Å3_per_formula_unit": 19.3, "static_permittivity_tensor": [[11.9, 0, -0.24], [0, 11.6, 0], [-0.24, 0, 6.13]], "electronic_permittivity_tensor": [[3.13, 0, 0.02], [0, 3.11, 0], [0.02, 0, 2.69]], "born_charges_e": [{"site": "Cs", "mean": 1.36, "tensor": [[1.24, 0, 0], [0, 1.23, 0], [-0.06, 0, 1.62]]}, {"site": "Nb", "mean": 6.61, "tensor": [[7.68, 0, -1.28], [0, 7.46, 0], [0.55, 0, 4.7]]}, {"site": "P", "mean": 4.48, "tensor": [[4.92, 0, 0.67], [0, 5.05, 0], [-0.37, 0, 3.47]]}, {"site": "O1", "mean": -2.3, "tensor": [[-4.42, 0, -1.69], [0, -1.14, 0], [-1.03, 0, -1.35]]}, {"site": "O2", "mean": -1.59, "tensor": [[-1.41, 0, 0.01], [0, -1.38, 0], [0.28, 0, -1.98]]}, {"site": "O3", "mean": -2.29, "tensor": [[-1.78, -1.26, 0.82], [-1.2, -3.43, 1.52], [0.43, 0.79, -1.65]]}], "infrared_active_frequencies_cm-1": [50, 54, 72, 161, 162, 226, 260, 273, 377, 381, 408, 504, 606, 630, 873, 883, 1034, 1219], "permittivity_that_each_adds": [0.21, 0.22, 0.78, 0.17, 0.09, 0.14, 2.05, 1.63, 0.03, 0.21, 0.15, 0.12, 0.0, 0.03, 0.48, 0.47, 0.05, 0.08], "other_optical_frequencies_cm-1": [36, 109, 128, 220, 225, 322, 416, 438, 533, 585, 617, 903, 903, 1079, 1281], "highest_polar_longitudinal_frequency_cm-1": 1282}, "ground_state": {"method": "r²SCAN", "program": "dft", "energy_above_hull_meV_per_atom": 0, "magnetic_order": "none"}, "notes_on_the_results": {"notes": ["Of the 6.91 that the ions add to the mean permittivity, 2.05 comes from the vibration at 260 cm⁻¹ (kinetic energy 56% Nb and 39% O), 1.63 from that at 273 cm⁻¹ (53% Nb and 46% O) and 0.78 from that at 72 cm⁻¹ (68% Cs and 17% O). The lowest vibration that adds 0.1 or more is at 50 cm⁻¹ (67% Cs, 13% O and 13% Nb), and adds 0.21. The polar vibrations' mean frequency, weighted by what each adds and taken over inverse squares, is 135 cm⁻¹.", "The lowest optical vibration's kinetic energy is 100% O, and the highest one's 57% O and 43% P.", "The structure's symmetry forbids piezoelectricity."]}, "run_times": {"this_property": ["r²SCAN DFPT Γ-point phonons, permittivity and Born charges with their ground state (12 atoms, 50 k-points, further k-points of its own for the field's response): 22 s on 16 vCPUs (AMD EPYC)."]}}